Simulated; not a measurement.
{"formula": "Ag2BeSiSe4", "space_group": "I-4", "property": "point defect", "of": {"defect": "Ag vacancy", "site": ["Ag", "2c", 0, 0.5, 0.25]}, "method": {"name": "r²SCAN supercell at one k-point, searched from several starting structures in PBEsol, corrected for its size, and set against HSE06's band edges", "program": "VASP 6.6.1, with our DFT code for the band edges and the permittivity, and pydefect 0.10.1 for the correction", "known_error": "This sort of defect wasn't checked systematically, but donors' levels deeper than 0.1 eV were 0.4 eV from measured ones on average, and anion vacancies' 0.6 eV; formation energies were 0.5 eV off for Schottky and Frenkel pairs, nearly all in halides, and a like calculation of neutral oxygen vacancies was 0.8 eV off."}, "notes": ["The remaining notes are on the crystal's structure and ground state.", "r²SCAN puts Cu's and Ag's filled d levels too high, so such a compound's gap is typically 0.6 to 1.1 eV too narrow, and can close."], "caution": "Some of these results are doubtful; see the notes after them.", "values": {"host_band_gap_eV": 2.44, "stable_charges": [0, -1], "transition_levels": [{"charges": "0/-1", "above_valence_band_eV": 0.09, "below_conduction_band_eV": 2.35, "kind": "shallow acceptor"}], "formation_energy_with_fermi_level_at_valence_band_top_eV": {"0": 0.91, "-1": 1.0}, "formation_energy_with_fermi_level_in_mid_gap_eV": -0.22, "growth_for_these_energies": {"favours_the_defect": "most", "chemical_potentials_from_elements_at_0_K_eV": {"Ag": -0.27}, "in_equilibrium_with": ["the phases into which the crystal would decompose, in its place", "elemental Se", "solid Ag₈SiSe₆ from Alexandria", "solid SiSe₂ (structure by analogy)"]}, "opposite_growth": {"chemical_potentials_from_elements_at_0_K_eV": {"Ag": 0.0}, "in_equilibrium_with": ["the phases into which the crystal would decompose, in its place", "elemental Ag"], "adds_to_formation_energy_eV": 0.27}}, "structure": {"cell": {"a": 5.907, "c": 10.243}, "sites": [["Ag", "2a", 0, 0, 0], ["Ag", "2c", 0, 0.5, 0.25], ["Be", "2b", 0, 0, 0.5], ["Si", "2d", 0, 0.5, 0.75], ["Se", "8g", 0.1946, 0.2484, 0.6219]], "relaxed_in": "r²SCAN", "starting_structure": "a calculated one from the Alexandria database"}, "ground_state": {"method": "r²SCAN", "program": "our DFT code", "energy_above_hull_meV_per_atom": 17, "magnetic_order": "none"}, "notes_on_the_results": {"notes": ["Charges from +1 to −1 were calculated, in a supercell of 48 atoms whose images lie 10.7 Å apart. There, at one mean-value k-point, away from Γ, VASP relaxed seven defect structures with PBEsol, and then, with r²SCAN, the best at each charge that the defect held. A relaxation stops, often at its first step in the second functional, once it is predicted to gain under 4 meV more in the first or 8 meV in the second, and that gain is counted. One that runs out of steps may have up to 50 meV left. The size correction (after Kumagai and Oba) uses a static permittivity of 8.9 to 9.6 by axis. Of two sites it is on the one that is lowest at a charge of −1, by 0.05 eV in PBEsol. Its other charges were started only there, and on another site its levels may differ.", "Aligned by the mean electrostatic potential, HSE06's valence-band top lies 0.39 eV below r²SCAN's, and its conduction-band bottom 0.17 eV above r²SCAN's, whose gap is 1.87 eV with the supercell's settings. Unless it is said below, a deep level stays put while those edges move, so its depth changes by that edge's shift.", "The level (0/−1) is shallow: no deeper state of its hole was found by a search that began in PBEsol, and a hydrogen-like model with a calculated band mass of 0.58 free-electron masses binds it by roughly 0.09 eV.", "At a charge of −1, its 4 nearest Se (at first 2.67 Å away) move about 0.15 Å inwards.", "These energies put the crystal 17 meV per atom above its competing phases of other formulas, which is within the functional's error, so it is taken as level with them, which narrows the chemical potentials' range or fixes them.", "With the Fermi level less than 1.44 eV below the conduction-band bottom its energy is below zero, so it would form until it had pushed the Fermi level back.", "HSE06 often makes so wide a gap too narrow, by a few tenths of an eV or, in the widest, by over 2 eV, so levels may lie further from one edge or both than is given, and one just inside the true gap may be missed. The edges' error also passes into the formation energies of charged states, and of those with a shallow or localised carrier."]}, "run_times": {"this_property": ["Our DFT code, r²SCAN single point (8 atoms, 4×4×4 k-mesh): 11 s on 4 vCPUs (AMD EPYC).", "Our DFT code, HSE06 single point with band energies (8 atoms, 4×4×4 k-mesh, bands at 2 k-points): 35 s on 16 vCPUs (AMD EPYC).", "Our DFT code, r²SCAN single point with band energies (8 atoms, 5×5×5 k-mesh, bands at 4 k-points): 9 s on 4 vCPUs (AMD EPYC).", "Our DFT code, r²SCAN DFPT Γ-point phonons, permittivity and Born charges with their ground state (8 atoms, 5×5×5 k-mesh, further k-points of its own for the field's response): 58 s on 16 vCPUs (AMD EPYC).", "pydefect, finite-size charge corrections, 8 runs: 2 s each on 4 vCPUs (AMD EPYC), summing to 16 s.", "Its runs, timed or not, include those on the perfect crystal, and any on an element, but not those behind its hull of competing phases."]}}